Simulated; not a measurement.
{"formula": "Sr5Ga4", "space_group": "C2/m", "property": "Bader charges", "method": {"name": "r²SCAN, with Bader's analysis of the density", "program": "our DFT code", "known_error": "In our tests on over 100 crystals, our DFT code's and VASP's mean charges of an element differed by 0.01 e in the median, and by about 0.3 e at most, in perchlorates, where our DFT code's match a calculation with all the electrons."}, "notes": ["Sites are numbered by element in the order of the structure's list, and are given only where an element's atoms differ by 0.05 e or more.", "A Bader charge is not an oxidation state: in a salt it's usually smaller, and in an alloy it also counts how the atoms share the space.", "Our own script averages the atoms' charges, and gives any maximum of the density on a bond between two like atoms of a non-metal or metalloid to those atoms.", "Electrons between the atoms, as in an electride, count as an atom's unless the density has a maximum there."], "values": {"mean_charges_e": {"Sr": 1.24, "Ga": -1.55}, "charges_of_unlike_sites_e": {"Sr1": 1.15, "Sr2": 1.28, "Sr3": 1.24, "Ga1": -1.31, "Ga2": -1.78}, "mean_basin_volumes_Å3": {"Sr": 24.3, "Ga": 43.2}}, "structure": {"cell": {"a": 11.384, "b": 4.965, "c": 11.23, "beta": 112.09}, "sites": [["Sr", "2a", 0, 0, 0], ["Sr", "4i", 0.1102, 0, 0.3991], ["Sr", "4i", 0.2429, 0, 0.8241], ["Ga", "4i", 0.4078, 0, 0.3848], ["Ga", "4i", 0.4503, 0, 0.1782]], "relaxed_in": "r²SCAN", "starting_structure": "a calculated one from the Alexandria database"}, "ground_state": {"method": "r²SCAN", "program": "our DFT code", "energy_above_hull_meV_per_atom": 51, "magnetic_order": "none"}, "run_times": {"this_property": ["Our DFT code, r²SCAN single point with Bader charges (9 atoms, 300 k-points): 11 s on 16 vCPUs (AMD EPYC)."]}}